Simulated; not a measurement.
{"formula": "Hf8ON2", "space_group": "C2/m", "property": "plasma frequency and Fermi velocity", "method": {"name": "r²SCAN", "program": "The DFT code and BoltzTraP2 26.3.1", "known_error": "In our tests on 28 metals, its plasma frequencies missed the measured ones by 13% in the median and were mostly too high, most of all in the magnets Fe and FeSn, at 1.7 and 2.6 times the measured."}, "notes": ["BoltzTraP2 interpolated the bands from 2304 irreducible k-points. The sums over the Fermi surface are at 300 K, without spin–orbit coupling. The plasma frequency is Drude's, unscreened. All electrons are taken to have one mean free path λ, which isn't calculated. Correlations that make electrons heavier are left out."], "structure": {"cell": {"a": 10.079, "b": 7.569, "c": 4.828, "beta": 91.14}, "sites": [["Hf", "4i", 0.1735, 0, 0.7336], ["Hf", "4i", 0.3873, 0, 0.2465], ["Hf", "8j", 0.1065, 0.2142, 0.2397], ["O", "2a", 0, 0, 0], ["N", "4i", 0.3868, 0, 0.7403]], "relaxed_in": "r²SCAN", "starting_structure": "a calculated one from the Alexandria database"}, "values": {"plasma_frequency_eV": 2.48, "rms_fermi_velocity_1e5_m_per_s": 3.05, "resistivity_times_mean_free_path_1e-16_ohm_m2": 26.5, "lowest_plasma_frequency_eV": 2.39, "highest_plasma_frequency_eV": 2.6, "resistivity_times_mean_free_path_along_best_axis_1e-16_ohm_m2": 24.5, "resistivity_times_mean_free_path_along_worst_axis_1e-16_ohm_m2": 29.2}, "ground_state": {"method": "r²SCAN", "program": "dft", "energy_above_hull_meV_per_atom": 31, "magnetic_order": "none"}, "notes_on_the_results": {"notes": ["The plasma frequency is 2.60 eV at 5° from [10−1], 2.45 at 30° from the normal to the ab plane and 2.39 along b, with a root mean square of 2.48. On their own k-mesh, these sums have 0.42 states per eV and atom at the Fermi level.", "The resistivity times λ is 24.5 × 10⁻¹⁶ Ω m² at 17° from a, 26.3 along b and 29.2 at 17° from the normal to the ab plane, with a harmonic mean of 26.5."]}, "run_times": {"this_property": ["r²SCAN single point with band energies, 8 runs (11 atoms, 240 k-points): from 12 s (bands at 116 k-points) to 54 s (bands at 1,152 k-points) on 16 vCPUs (AMD EPYC), summing to 4.4 min.", "BoltzTraP2, band interpolation and Boltzmann transport, 4 runs (11 atoms): from 2 s (6 bands, 116 irreducible k-points) to 24 s (7 bands, 2,304 irreducible k-points) on 4 vCPUs (AMD EPYC), summing to 35 s.", "Together these used 72 vCPU-minutes."]}}